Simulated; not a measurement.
{"formula": "SrNi2Si", "space_group": "Pmmn", "property": "Bader charges", "method": {"name": "r²SCAN, with Bader's analysis of the density", "program": "our DFT code", "known_error": "In our tests on over 100 crystals, our DFT code's and VASP's mean charges of an element differed by 0.01 e in the median, and by about 0.3 e at most, in perchlorates, where our DFT code's match a calculation with all the electrons."}, "notes": ["A Bader charge is not an oxidation state: in a salt it's usually smaller, and in an alloy it also counts how the atoms share the space.", "Our own script averages the atoms' charges, and gives any maximum of the density on a bond between two like atoms of a non-metal or metalloid to those atoms.", "Electrons between the atoms, as in an electride, count as an atom's unless the density has a maximum there."], "structure": {"origin_choice": 2, "cell": {"a": 3.991, "b": 6.469, "c": 5.682}, "sites": [["Sr", "2a", 0.25, 0.25, 0.1187], ["Ni", "4e", 0.25, 0.064, 0.6016], ["Si", "2b", 0.25, 0.75, 0.4028]], "relaxed_in": "r²SCAN", "starting_structure": "a calculated one from the Open Quantum Materials Database"}, "values": {"mean_charges_e": {"Sr": 1.34, "Ni": -0.6, "Si": -0.14}, "mean_basin_volumes_Å3": {"Sr": 20.2, "Ni": 17.1, "Si": 19.0}}, "ground_state": {"method": "r²SCAN", "program": "our DFT code", "energy_above_hull_meV_per_atom": 0, "magnetic_order": "none"}, "run_times": {"this_property": ["Our DFT code, r²SCAN single point with Bader charges (8 atoms, 600 k-points): 44 s on 4 vCPUs (AMD EPYC)."]}}